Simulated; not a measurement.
{"formula": "V3Si", "space_group": "Pm-3n", "property": "core-level shift in X-ray photoemission", "of": {"line": "Si 2p", "reference": "silicon, in space group 227"}, "method": {"name": "r²SCAN without spin–orbit coupling, with a core electron lifted to the Fermi level on one atom in a supercell of 32 atoms, and the valence electrons relaxed (ΔSCF). Our own script subtracts the reference crystal's result", "program": "VASP 6.6.1, with our DFT code and pydefect 0.10.1 for a charged supercell's images", "known_error": "Our only tests on magnets were ten lines of Fe, Co, Ni, NiO, Co₃Sn₂S₂, CuBi₂O₄ and VN (to which r²SCAN gives moments), of which divalent Cu's lay 1.5 eV below the measured one, and the others from 0.7 below to 0.4 above, while in ionic oxides without moments most lines were about 1 eV too high."}, "notes": ["The reference is counted from its valence band's top, so the shift is higher than it would be from its Fermi level, by up to its gap. The reference's hole is corrected for its periodic images, and that is subtracted with it.", "A positive shift is a higher binding energy than the reference's. The initial-state part is from the level's depth in the ground state, and the screening part is positive where the hole is screened less well than in the reference. Satellites, vibrations and surfaces are left out.", "The level's depth is from the crystal's own cell, and the screening part from two runs of the supercell with the same settings, with the hole and without. There the hole's atom is a species of its own, and the others may have softer PAW files.", "The reference was calculated at its measured structure."], "caution": "The crystal's structure or ground state is in some doubt; see the notes after the results.", "values": {"binding_energy_from_the_fermi_level_eV": 98.25, "binding_energy_shift_eV": -0.54, "initial_state_part_eV": -0.4, "screening_part_eV": -0.15, "counted_from": "the Fermi level", "reference_counted_from": "the valence band's top"}, "structure": {"cell": {"a": 4.677}, "sites": [["V", "6c", 0.25, 0, 0.5], ["Si", "2a", 0, 0, 0]], "relaxed_in": "r²SCAN", "starting_structure": "a measured one from the Crystallography Open Database"}, "ground_state": {"method": "r²SCAN", "program": "our DFT code", "energy_above_hull_meV_per_atom": 0, "magnetic_order": "ferromagnetic", "kind_of_order_is_decided_in_this_method": false}, "notes_on_the_results": {"notes": ["The spins were started in the crystal's ferromagnetic order. The reference, silicon, is calculated with no moments allowed, so any shift includes what the moments themselves do.", "The remaining notes are on the crystal's structure and ground state.", "The magnetic order is undecided, since the lowest states are too close to rank with confidence. DFT often gives a metal weak moments that the real one lacks, so this one's may not be real."]}, "run_times": {"this_property": ["Our DFT code, r²SCAN DFPT permittivity and Born charges with their ground state (2 atoms, 9×9×9 k-mesh, 9×9×9 k-mesh for the density and further k-points of its own for the field's response): 3 s on 4 vCPUs (AMD EPYC).", "pydefect, image-charge correction: 2 s on 4 vCPUs (AMD EPYC).", "Its runs, timed or not, include those on its reference."]}}